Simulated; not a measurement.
{"formula": "LaBiCu2O2Se2", "space_group": "P4mm", "property": "Pockels effect", "method": {"name": "r²SCAN perturbation theory for χ⁽²⁾, the Raman tensors, the Born charges and the vibrations at Γ, in a clamped cell at 0 K and at low optical frequency", "program": "The DFT code, with our own scripts for combining those by Veithen, Gonze and Ghosez's formula", "known_error": "The error of these figures isn't known, since our tests against measurement counted no such run."}, "notes": ["Copper's filled 3d levels lie too high in r²SCAN, which often makes the gap far too narrow, so the electrons' response may be several times too large.", "If spin–orbit coupling, which this response leaves out, makes the real gap narrower than r²SCAN's is without it, the electrons' response is probably larger, and if it closes or inverts the gap these values don't hold.", "Where a cation has a lone pair, as Pb, Bi and Sn can, r²SCAN can greatly overstate the polar distortion, as it did in PbTiO₃ and Sn₂P₂S₆.", "The remaining notes are on the crystal's structure and ground state.", "r²SCAN binds monovalent Cu in oxides too weakly against divalent Cu and the metal, by about 0.1 eV for each Cu atom in our test against measurement. So it makes Cu₂O unstable against CuO and Cu, though the real one is stable.", "The ground state's two gaps alone don't show whether spin–orbit coupling has inverted the bands.", "r²SCAN puts Cu's and Ag's filled d levels too high, so such a compound's gap is typically 0.6 to 1.1 eV too narrow, and can close.", "With spin–orbit coupling a gap in r²SCAN is usually too narrow, unless the bands are inverted, so it needn't be nearer the real one than the gap without."], "caution": "Some of these results are doubtful; see the notes after them.", "values": {"largest_r_pm_per_V": null, "largest_n3r_pm_per_V": null, "largest_n3r_over_the_permittivity_along_the_field_pm_per_V": null}, "structure": {"cell": {"a": 3.994, "c": 8.902}, "sites": [["La", "1a", 0, 0, 0], ["Bi", "1b", 0.5, 0.5, 0.2795], ["Cu", "2c", 0.5, 0, 0.6483], ["O", "2c", 0.5, 0, 0.1498], ["Se", "1a", 0, 0, 0.4843], ["Se", "1b", 0.5, 0.5, 0.8223]], "relaxed_in": "r²SCAN", "starting_structure": "a calculated one from the Open Quantum Materials Database"}, "ground_state": {"method": "r²SCAN", "program": "dft", "energy_above_hull_meV_per_atom": 8, "magnetic_order": "none"}, "notes_on_the_results": {"notes": ["This run failed a check, so its figures are only in these notes, as calculated, and aren't given as values. In r²SCAN the least direct gap is only 0.48 eV, under our limit of 0.7 eV, below which a response of third order depends strongly on the gap, and may not be converged.", "The electrons' response keeps r²SCAN's own gap, which is about 0.5 eV on its k-mesh, though a mesh can miss the band edges. The cell is clamped, as above its acoustic resonances, so the part that a piezoelectric strain adds is left out.", "r in pm/V, with its electrons' and its ions' parts in brackets, and x, y and z along a, b and c: r₅₁ = −41.4 (−13.0, −28.4), r₁₃ = −11.1 (−10.5, −0.61), r₃₃ = +3.63 (+3.06, +0.57), and symmetry gives the rest.", "The largest coefficient for any polarisation of the light and direction of the field is 41.5 pm/V, for light polarised at θ = 45° from z, at any φ, and a field at θ = 85° and at the light's φ. The clamped permittivity along that field is 63.8.", "Of that coefficient, taken as positive, the electrons give +13.3 pm/V and the ions +28.3. The ions' largest parts come from the vibrations at 43 cm⁻¹ (+19.0 pm/V, with its kinetic energy 42% on Bi, 29% on Se and 27% on Cu) and 84 cm⁻¹ (+5.43 pm/V, with 39% on La, 37% on Cu and 11% on Bi).", "The electrons' refractive index n at low frequency is 3.321 for light polarised across c and 2.980 along it. A field E changes the refractive index n by −n³rE/2.", "The product n³r reaches 1303 pm/V, for about the same light and field as r.", "The ratio of n³r to the clamped permittivity along the field reaches 24.4 pm/V, for light polarised at θ = 58° from z, at any φ, and a field at θ = 33° and at the light's φ. There n is 3.211, the clamped permittivity is 35.6, and r is 26.2 pm/V, of which the electrons give +11.9 pm/V and the ions +14.3. The ions' largest parts come from the vibrations at 43 cm⁻¹ (+9.48 pm/V, with its kinetic energy 42% on Bi, 29% on Se and 27% on Cu) and 84 cm⁻¹ (+2.71 pm/V, with 39% on La, 37% on Cu and 11% on Bi)."]}, "run_times": {"this_property": ["r²SCAN DFPT Raman tensors and χ⁽²⁾ with their ground state (8 atoms, 108 k-points, 1,280-point k-mesh for the density and further k-points of its own for the field's response): 13 min on 16 vCPUs (Intel Xeon).", "r²SCAN DFPT Γ-point phonons, permittivity and Born charges with their ground state (8 atoms, 294 k-points, further k-points of its own for the field's response): 2.0 min on 16 vCPUs (Intel Xeon).", "r²SCAN DFPT Γ-point phonons with their ground state (8 atoms, 1,152 k-points): 3.1 min on 16 vCPUs (Intel Xeon).", "Together these used 4.8 vCPU-hours."]}}